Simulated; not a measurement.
{"series": "Ions by the loss of Br from MF2Br, in the gas", "what_changes": "the central atom, M", "about": "These values are gathered from the members' own records, and the series may have further members that aren't given here. A pair of members is compared in the methods that have both. The methods disagree on it if two put it in opposite orders, each by more than any stated margin, and it's otherwise too close to tell if one is within that margin. Signs are counted likewise. A percentage is null where the mean size is within the margin. Agreement between methods doesn't show that they're right.", "quantities": [{"quantity": "the threshold at 0 K of dissociative attachment, with the electron on what is lost, in eV", "methods_and_checks": ["A threshold is the least energy that an electron has to bring for the parts at rest, with no barrier or resonance calculated, and a negative one means that the step gives out energy. Single points in PySCF, in a triple-zeta basis with diffuse functions (quadruple zeta for CCSD(T)), on ωB97X-D3(BJ) structures, with a shared spin–orbit shift and, unless the value is vertical, zero-point energy. A member may never have been made. Each ion has the lowest form that any start reached. Other isomers weren't searched for, and may lie lower. Thresholds of attachment aren't checked against measurements."], "members": [{"member": "e⁻ + BF2Br → BF2 + Br⁻", "ωB97M-V": 1.18, "PBE0-D3(BJ)": 1.09, "r²SCAN-D4": 1.0, "B2GP-PLYP-D3(BJ)": 1.08, "CCSD(T)": 1.11}, {"member": "e⁻ + AlF2Br → AlF2 + Br⁻", "ωB97M-V": 1.04, "PBE0-D3(BJ)": 0.91, "r²SCAN-D4": 0.9, "B2GP-PLYP-D3(BJ)": 0.99, "CCSD(T)": 1.02}, {"member": "e⁻ + GaF2Br → GaF2 + Br⁻", "ωB97M-V": 0.23, "PBE0-D3(BJ)": 0.26, "r²SCAN-D4": 0.22, "B2GP-PLYP-D3(BJ)": 0.32, "CCSD(T)": 0.34}, {"member": "e⁻ + InF2Br → InF2 + Br⁻", "ωB97M-V": -0.16, "PBE0-D3(BJ)": -0.18, "r²SCAN-D4": -0.24, "B2GP-PLYP-D3(BJ)": -0.13, "CCSD(T)": -0.11}, {"member": "e⁻ + CF2Br → CF2 + Br⁻", "ωB97M-V": -1.96, "PBE0-D3(BJ)": -1.53, "r²SCAN-D4": -1.5, "B2GP-PLYP-D3(BJ)": -1.8, "CCSD(T)": -1.95}, {"member": "e⁻ + SiF2Br → SiF2 + Br⁻", "ωB97M-V": -1.54, "PBE0-D3(BJ)": -1.14, "r²SCAN-D4": -1.01, "B2GP-PLYP-D3(BJ)": -1.3, "CCSD(T)": -1.41}, {"member": "e⁻ + GeF2Br → GeF2 + Br⁻", "ωB97M-V": -2.29, "PBE0-D3(BJ)": -2.04, "r²SCAN-D4": -1.97, "B2GP-PLYP-D3(BJ)": -2.15, "CCSD(T)": -2.25}, {"member": "e⁻ + SnF2Br → SnF2 + Br⁻", "ωB97M-V": -2.23, "PBE0-D3(BJ)": -2.07, "r²SCAN-D4": -2.01, "B2GP-PLYP-D3(BJ)": -2.22, "CCSD(T)": -2.27}, {"member": "e⁻ + NF2Br → NF2 + Br⁻", "ωB97M-V": -2.3, "PBE0-D3(BJ)": -2.32, "r²SCAN-D4": -2.3, "B2GP-PLYP-D3(BJ)": -2.35, "CCSD(T)": -2.25}, {"member": "e⁻ + PF2Br → PF2 + Br⁻", "ωB97M-V": -0.28, "PBE0-D3(BJ)": -0.29, "r²SCAN-D4": -0.3, "B2GP-PLYP-D3(BJ)": -0.35, "CCSD(T)": -0.33}, {"member": "e⁻ + AsF2Br → AsF2 + Br⁻", "ωB97M-V": -0.46, "PBE0-D3(BJ)": -0.37, "r²SCAN-D4": -0.37, "B2GP-PLYP-D3(BJ)": -0.42, "CCSD(T)": -0.44}, {"member": "e⁻ + SbF2Br → SbF2 + Br⁻", "ωB97M-V": -0.3, "PBE0-D3(BJ)": -0.21, "r²SCAN-D4": -0.21, "B2GP-PLYP-D3(BJ)": -0.23, "CCSD(T)": -0.25}, {"member": "e⁻ + SF2Br → SF2 + Br⁻", "ωB97M-V": -2.79, "PBE0-D3(BJ)": -2.44, "r²SCAN-D4": -2.26, "B2GP-PLYP-D3(BJ)": -2.7, "CCSD(T)": -2.85}], "agreement": {"margin": 0.05, "all methods": {"on_each_member's_sign": {"agree": 13, "disagree": 0}, "on_each_pair's_order": {"agree": 72, "disagree": 1, "too_close_to_tell": 5}}, "PBE0-D3(BJ) against ωB97M-V": {"on_each_member's_sign": {"agree": 13, "disagree": 0}, "on_each_pair's_order": {"agree": 74, "disagree": 0, "too_close_to_tell": 4}, "mean_difference": 0.118, "mean_absolute_difference_as_percent_of_the_mean_size": 12.4, "mean_absolute_difference_in_changes_between_members_as_percent_of_their_mean_size": 13.8}, "r²SCAN-D4 against ωB97M-V": {"on_each_member's_sign": {"agree": 13, "disagree": 0}, "on_each_pair's_order": {"agree": 73, "disagree": 0, "too_close_to_tell": 5}, "mean_difference": 0.139, "mean_absolute_difference_as_percent_of_the_mean_size": 15.9, "mean_absolute_difference_in_changes_between_members_as_percent_of_their_mean_size": 18.5}, "B2GP-PLYP-D3(BJ) against ωB97M-V": {"on_each_member's_sign": {"agree": 13, "disagree": 0}, "on_each_pair's_order": {"agree": 75, "disagree": 1, "too_close_to_tell": 2}, "mean_difference": 0.0462, "mean_absolute_difference_as_percent_of_the_mean_size": 6.8, "mean_absolute_difference_in_changes_between_members_as_percent_of_their_mean_size": 7.4}, "CCSD(T) against ωB97M-V": {"on_each_member's_sign": {"agree": 13, "disagree": 0}, "on_each_pair's_order": {"agree": 74, "disagree": 0, "too_close_to_tell": 4}, "mean_difference": 0.0169, "mean_absolute_difference_as_percent_of_the_mean_size": 4.2, "mean_absolute_difference_in_changes_between_members_as_percent_of_their_mean_size": 4.7}}}, {"quantity": "the threshold at 0 K of dissociative ionisation, in eV", "methods_and_checks": ["A threshold is the least energy that an electron has to bring for the parts at rest, with no barrier or resonance calculated, and a negative one means that the step gives out energy. Single points in PySCF, in a triple-zeta basis with diffuse functions (quadruple zeta for CCSD(T)), on ωB97X-D3(BJ) structures, with a shared spin–orbit shift and, unless the value is vertical, zero-point energy. A member may never have been made. Each ion has the lowest form that any start reached. Other isomers weren't searched for, and may lie lower. The check that follows covers only the members that are marked as within it. On 16 measured thresholds of dissociative ionisation (of halomethanes, three hydrides and three carbonyls), ωB97M-V is off by a mean of 0.25 eV (2.1%), which passes the limit of 3% that was set beforehand, as do its trends."], "members": [{"member": "e⁻ + AlF2Br → AlF2⁺ + Br + 2 e⁻", "ωB97M-V": 12.84, "PBE0-D3(BJ)": 12.97, "r²SCAN-D4": 13.03, "B2GP-PLYP-D3(BJ)": 12.89, "CCSD(T)": 12.91}, {"member": "e⁻ + GaF2Br → GaF2⁺ + Br + 2 e⁻", "ωB97M-V": 12.72, "PBE0-D3(BJ)": 12.82, "r²SCAN-D4": 12.93, "B2GP-PLYP-D3(BJ)": 12.79, "CCSD(T)": 12.83}, {"member": "e⁻ + InF2Br → InF2⁺ + Br + 2 e⁻", "ωB97M-V": 12.06, "PBE0-D3(BJ)": 12.12, "r²SCAN-D4": 12.19, "B2GP-PLYP-D3(BJ)": 12.16, "CCSD(T)": 12.15}, {"member": "e⁻ + CF2Br → CF2⁺ + Br + 2 e⁻", "ωB97M-V": 12.66, "PBE0-D3(BJ)": 12.85, "r²SCAN-D4": 12.85, "B2GP-PLYP-D3(BJ)": 12.68, "CCSD(T)": 12.71}, {"member": "e⁻ + SiF2Br → SiF2⁺ + Br + 2 e⁻", "ωB97M-V": 12.48, "PBE0-D3(BJ)": 12.73, "r²SCAN-D4": 12.76, "B2GP-PLYP-D3(BJ)": 12.57, "CCSD(T)": 12.62}, {"member": "e⁻ + GeF2Br → GeF2⁺ + Br + 2 e⁻", "ωB97M-V": 12.48, "PBE0-D3(BJ)": 12.65, "r²SCAN-D4": 12.72, "B2GP-PLYP-D3(BJ)": 12.59, "CCSD(T)": 12.6}, {"member": "e⁻ + SnF2Br → SnF2⁺ + Br + 2 e⁻", "ωB97M-V": 12.05, "PBE0-D3(BJ)": 12.14, "r²SCAN-D4": 12.21, "B2GP-PLYP-D3(BJ)": 12.14, "CCSD(T)": 12.15}, {"member": "e⁻ + NF2Br → NF2⁺ + Br + 2 e⁻", "ωB97M-V": 12.47, "PBE0-D3(BJ)": 12.65, "r²SCAN-D4": 12.73, "B2GP-PLYP-D3(BJ)": 12.57, "CCSD(T)": 12.58}, {"member": "e⁻ + PF2Br → PF2⁺ + Br + 2 e⁻", "ωB97M-V": 11.68, "PBE0-D3(BJ)": 12.0, "r²SCAN-D4": 12.05, "B2GP-PLYP-D3(BJ)": 11.76, "CCSD(T)": 11.75}, {"member": "e⁻ + AsF2Br → AsF2⁺ + Br + 2 e⁻", "ωB97M-V": 11.79, "PBE0-D3(BJ)": 12.04, "r²SCAN-D4": 12.11, "B2GP-PLYP-D3(BJ)": 11.87, "CCSD(T)": 11.84}, {"member": "e⁻ + SbF2Br → SbF2⁺ + Br + 2 e⁻", "ωB97M-V": 11.58, "PBE0-D3(BJ)": 11.76, "r²SCAN-D4": 11.82, "B2GP-PLYP-D3(BJ)": 11.63, "CCSD(T)": 11.6}, {"member": "e⁻ + SF2Br → SF2⁺ + Br + 2 e⁻", "ωB97M-V": 10.42, "PBE0-D3(BJ)": 10.7, "r²SCAN-D4": 10.84, "B2GP-PLYP-D3(BJ)": 10.47, "CCSD(T)": 10.44}], "agreement": {"margin": 0.05, "all methods": {"on_each_member's_sign": {"agree": 12, "disagree": 0}, "on_each_pair's_order": {"agree": 60, "disagree": 0, "too_close_to_tell": 6}}, "PBE0-D3(BJ) against ωB97M-V": {"on_each_member's_sign": {"agree": 12, "disagree": 0}, "on_each_pair's_order": {"agree": 60, "disagree": 0, "too_close_to_tell": 6}, "mean_difference": 0.183, "mean_absolute_difference_as_percent_of_the_mean_size": 1.5, "mean_absolute_difference_in_changes_between_members_as_percent_of_their_mean_size": 12.8}, "r²SCAN-D4 against ωB97M-V": {"on_each_member's_sign": {"agree": 12, "disagree": 0}, "on_each_pair's_order": {"agree": 62, "disagree": 0, "too_close_to_tell": 4}, "mean_difference": 0.251, "mean_absolute_difference_as_percent_of_the_mean_size": 2.1, "mean_absolute_difference_in_changes_between_members_as_percent_of_their_mean_size": 13.5}, "B2GP-PLYP-D3(BJ) against ωB97M-V": {"on_each_member's_sign": {"agree": 12, "disagree": 0}, "on_each_pair's_order": {"agree": 62, "disagree": 0, "too_close_to_tell": 4}, "mean_difference": 0.0742, "mean_absolute_difference_as_percent_of_the_mean_size": 0.6, "mean_absolute_difference_in_changes_between_members_as_percent_of_their_mean_size": 4.2}, "CCSD(T) against ωB97M-V": {"on_each_member's_sign": {"agree": 12, "disagree": 0}, "on_each_pair's_order": {"agree": 62, "disagree": 0, "too_close_to_tell": 4}, "mean_difference": 0.0792, "mean_absolute_difference_as_percent_of_the_mean_size": 0.7, "mean_absolute_difference_in_changes_between_members_as_percent_of_their_mean_size": 6.2}}}, {"quantity": "the threshold at 0 K of dissociative attachment, with the electron on what remains, in eV", "methods_and_checks": ["A threshold is the least energy that an electron has to bring for the parts at rest, with no barrier or resonance calculated, and a negative one means that the step gives out energy. Single points in PySCF, in a triple-zeta basis with diffuse functions (quadruple zeta for CCSD(T)), on ωB97X-D3(BJ) structures, with a shared spin–orbit shift and, unless the value is vertical, zero-point energy. A member may never have been made. Each ion has the lowest form that any start reached. Other isomers weren't searched for, and may lie lower. Thresholds of attachment aren't checked against measurements."], "members": [{"member": "e⁻ + AlF2Br → AlF2⁻ + Br", "ωB97M-V": 2.19, "PBE0-D3(BJ)": 2.27, "r²SCAN-D4": 2.45, "B2GP-PLYP-D3(BJ)": 2.34, "CCSD(T)": 2.28}, {"member": "e⁻ + GaF2Br → GaF2⁻ + Br", "ωB97M-V": 0.53, "PBE0-D3(BJ)": 0.73, "r²SCAN-D4": 0.78, "B2GP-PLYP-D3(BJ)": 0.72, "CCSD(T)": 0.7}, {"member": "e⁻ + InF2Br → InF2⁻ + Br", "ωB97M-V": -0.1, "PBE0-D3(BJ)": 0.02, "r²SCAN-D4": 0.06, "B2GP-PLYP-D3(BJ)": -0.1, "CCSD(T)": -0.07}, {"member": "e⁻ + CF2Br → CF2⁻ + Br", "ωB97M-V": 1.11, "PBE0-D3(BJ)": 1.41, "r²SCAN-D4": 1.4, "B2GP-PLYP-D3(BJ)": 1.19, "CCSD(T)": 1.17}, {"member": "e⁻ + SiF2Br → SiF2⁻ + Br", "ωB97M-V": 1.49, "PBE0-D3(BJ)": 1.67, "r²SCAN-D4": 1.82, "B2GP-PLYP-D3(BJ)": 1.67, "CCSD(T)": 1.6}, {"member": "e⁻ + GeF2Br → GeF2⁻ + Br", "ωB97M-V": 0.23, "PBE0-D3(BJ)": 0.4, "r²SCAN-D4": 0.49, "B2GP-PLYP-D3(BJ)": 0.36, "CCSD(T)": 0.3}, {"member": "e⁻ + SnF2Br → SnF2⁻ + Br", "ωB97M-V": -0.07, "PBE0-D3(BJ)": 0.07, "r²SCAN-D4": 0.16, "B2GP-PLYP-D3(BJ)": -0.03, "CCSD(T)": -0.06}, {"member": "e⁻ + NF2Br → NF2⁻ + Br", "ωB97M-V": -0.16, "PBE0-D3(BJ)": 0.12, "r²SCAN-D4": 0.21, "B2GP-PLYP-D3(BJ)": -0.16, "CCSD(T)": -0.07}, {"member": "e⁻ + PF2Br → PF2⁻ + Br", "ωB97M-V": 2.19, "PBE0-D3(BJ)": 2.34, "r²SCAN-D4": 2.44, "B2GP-PLYP-D3(BJ)": 2.24, "CCSD(T)": 2.19}, {"member": "e⁻ + AsF2Br → AsF2⁻ + Br", "ωB97M-V": 1.62, "PBE0-D3(BJ)": 1.82, "r²SCAN-D4": 1.93, "B2GP-PLYP-D3(BJ)": 1.73, "CCSD(T)": 1.68}, {"member": "e⁻ + SbF2Br → SbF2⁻ + Br", "ωB97M-V": 1.52, "PBE0-D3(BJ)": 1.72, "r²SCAN-D4": 1.85, "B2GP-PLYP-D3(BJ)": 1.67, "CCSD(T)": 1.61}, {"member": "e⁻ + SF2Br → SF2⁻ + Br", "ωB97M-V": -0.99, "PBE0-D3(BJ)": -0.76, "r²SCAN-D4": -0.64, "B2GP-PLYP-D3(BJ)": -1.05, "CCSD(T)": -1.06}], "agreement": {"margin": 0.05, "all methods": {"on_each_member's_sign": {"agree": 9, "disagree": 3}, "on_each_pair's_order": {"agree": 61, "disagree": 2, "too_close_to_tell": 3}}, "PBE0-D3(BJ) against ωB97M-V": {"on_each_member's_sign": {"agree": 9, "disagree": 2, "too_close_to_tell": 1}, "on_each_pair's_order": {"agree": 61, "disagree": 1, "too_close_to_tell": 4}, "mean_difference": 0.187, "mean_absolute_difference_as_percent_of_the_mean_size": 18.4, "mean_absolute_difference_in_changes_between_members_as_percent_of_their_mean_size": 6.0}, "r²SCAN-D4 against ωB97M-V": {"on_each_member's_sign": {"agree": 9, "disagree": 3}, "on_each_pair's_order": {"agree": 61, "disagree": 1, "too_close_to_tell": 4}, "mean_difference": 0.283, "mean_absolute_difference_as_percent_of_the_mean_size": 27.8, "mean_absolute_difference_in_changes_between_members_as_percent_of_their_mean_size": 5.6}, "B2GP-PLYP-D3(BJ) against ωB97M-V": {"on_each_member's_sign": {"agree": 11, "disagree": 0, "too_close_to_tell": 1}, "on_each_pair's_order": {"agree": 63, "disagree": 0, "too_close_to_tell": 3}, "mean_difference": 0.085, "mean_absolute_difference_as_percent_of_the_mean_size": 9.3, "mean_absolute_difference_in_changes_between_members_as_percent_of_their_mean_size": 7.8}, "CCSD(T) against ωB97M-V": {"on_each_member's_sign": {"agree": 12, "disagree": 0}, "on_each_pair's_order": {"agree": 61, "disagree": 0, "too_close_to_tell": 5}, "mean_difference": 0.0592, "mean_absolute_difference_as_percent_of_the_mean_size": 7.0, "mean_absolute_difference_in_changes_between_members_as_percent_of_their_mean_size": 5.7}}}]}